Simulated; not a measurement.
{"formula": "LaPuO2Br2", "space_group": "P4mm", "property": "electric field gradients and quadrupole couplings", "method": {"name": "r²SCAN+rVV10", "program": "dft", "known_error": "In our tests on 74 crystals, none a known magnet or with a U, 83 quadrupole couplings lay typically 10% from the measured ones, but small ones can be far off, and in four salts with nearly degenerate d orbitals Fe's Mössbauer splittings were mostly 1.6 to 3 times too large."}, "notes": ["The gradients are for atoms at rest. Vzz is the tensor's principal value of largest size. A coupling is the size of eQVzz/h, for the isotope's tabulated quadrupole moment Q (Stone, IAEA, INDC(NDS)-0833, 2021). A site's number counts its element's sites in the structure's order.", "Spin–orbit coupling is left out, which can move the gradients at and beside Pu. In our tests it moved some heavy elements' by next to nothing, and Bi's in Bi₂Se₃ by over half.", "The remaining notes are on the crystal's structure and ground state.", "A partly filled 5f shell has several states in r²SCAN, and a calculation can end in one that is up to 0.1 eV per atom above the lowest, with another gap and another ranking of the magnetic orders.", "r²SCAN puts the filled 5f levels of plutonium too high and the empty ones too low, so the real gap may be much wider than r²SCAN's, as it was by 1.5 to 2 eV in our tests of three dioxides.", "r²SCAN+rVV10 can choose the wrong magnetic order, or give one to a crystal that really has none."], "caution": "The crystal's structure or ground state is in some doubt; see the notes after the results.", "values": {"sites": {"La": {"Vzz_1e21_V_per_m2": 9.03, "asymmetry": 0.25, "isotope": "139La", "quadrupole_coupling_size_MHz": 45.0, "highest_NQR_line_MHz": 9.57}, "Pu": {"Vzz_1e21_V_per_m2": null}, "O": {"Vzz_1e21_V_per_m2": -1.27, "asymmetry": 0.39, "isotope": "17O", "quadrupole_coupling_size_MHz": 0.784, "highest_NQR_line_MHz": 0.229}, "Br1": {"Vzz_1e21_V_per_m2": -3.61, "asymmetry": 0.35, "Vzz_axis": "towards a neighbouring La", "isotope": "79Br", "quadrupole_coupling_size_MHz": 26.9, "highest_NQR_line_MHz": 13.7}, "Br2": {"Vzz_1e21_V_per_m2": -2.19, "asymmetry": 0.08, "Vzz_axis": "towards a neighbouring Pu", "isotope": "79Br", "quadrupole_coupling_size_MHz": 16.3, "highest_NQR_line_MHz": 8.18}}}, "structure": {"cell": {"a": 4.077, "c": 7.465}, "sites": [["La", "1a", 0, 0, 0], ["Pu", "1b", 0.5, 0.5, 0.3215], ["O", "2c", 0.5, 0, 0.1653], ["Br", "1a", 0, 0, 0.5208], ["Br", "1b", 0.5, 0.5, 0.7992]], "relaxed_in": "r²SCAN+rVV10", "starting_structure": "a calculated one from the Open Quantum Materials Database"}, "ground_state": {"method": "r²SCAN+rVV10", "program": "dft", "energy_above_hull_meV_per_atom": 4, "magnetic_order": "ferromagnetic", "kind_of_order_is_decided_in_this_method": false}, "notes_on_the_results": {"notes": ["In 10²¹ V/m², Vzz comes out as +30.7 (asymmetry 0.34) at Pu. That isn't given as a value, since the f shell may be partly filled, and this calculation can't be relied on for which of its orbitals are filled.", "By Löwdin's projections, Br1's p orbital along the axis of Vzz holds 1.80 electrons, and the two across it 1.77 each on average; Br2's p orbital along the axis of Vzz holds 1.80 electrons, and the two across it 1.79 each on average. These counts move charge from anions to cations, so they compare only between sites with like neighbours, and to about 0.03 electron. In our tests an imbalance of under 0.2 electron followed the gradient poorly.", "The gradients are those of the magnetic state, whose order, uneven filling of the orbitals or slight distortion can give a site a gradient or an asymmetry that the structure's symmetry forbids. Where it makes a site's atoms differ, the largest is given. Vzz runs from −3.61 to −3.14 at Br1, from −2.19 to −1.37 at Br2, from +7.85 to +9.03 at La, from −12.4 to +30.7 at Pu and from −1.27 to +1.18 at O. An NQR line leaves out the hyperfine field of that order, which would split it.", "The remaining notes are on the crystal's structure and ground state.", "The crystal's strongest bonds, judged by their lengths, formed layers before its relaxation, and now form a three-dimensional network.", "The ground state's moments on plutonium are the spins alone, without the orbital moments that spin–orbit coupling brings. The real moments on plutonium, and their order, may be quite different, or they may vanish.", "The magnetic order is undecided, since an order that lay near or below parallel spins in rougher runs has no final run on this structure.", "A distortion to a lower symmetry shifts atoms by up to 0.02 Å, which is averaged out in the structure that is given."]}, "run_times": {"this_property": ["r²SCAN+rVV10 single point with electric field gradients (24 atoms, 80 k-points, spin-polarised): 6.1 min on 16 vCPUs (Intel Xeon).", "r²SCAN+rVV10 single point (24 atoms, 80 k-points, spin-polarised): 7.6 min on 16 vCPUs (Intel Xeon).", "Together these used 3.7 vCPU-hours."]}}